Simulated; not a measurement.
{"formula": "K2ZrSi3O9", "space_group": "P6_3/m", "property": "point defect", "of": {"defect": "Ba on K's site"}, "method": {"name": "HSE06 supercell at one k-point, with the atoms held where r²SCAN left them after a search in PBEsol, and corrected for its size", "program": "VASP 6.6.1, with our DFT code for the band gap and the permittivities, and pydefect 0.10.1 for the correction"}, "notes": ["Charges from +1 to −1 were calculated, in a supercell of 90 atoms whose images lie 10.2 Å apart. There, at one mean-value k-point, away from Γ, VASP relaxed eleven defect structures with PBEsol, and then, with r²SCAN, the best at each charge that the defect held. A relaxation stops, often at its first step in the second functional, once it is predicted to gain under 4 meV more in the first or 8 meV in the second, and that gain is counted. One that runs out of steps may have up to 50 meV left. The size correction (after Kumagai and Oba) uses a static permittivity of 8.8 to 9.4 by axis.", "Only the nearest neighbours are listed, so longer bonds may be left out.", "The remaining notes are on the crystal's structure and ground state.", "The gap in r²SCAN is typically 20 to 30% too narrow, by our tests."], "caution": "Some of these results are doubtful; see the notes after them.", "values": {"host_band_gap_eV": 6.68, "stable_charges": [1, 0], "further_charges_may_be_stable": true, "transition_levels": [{"charges": "+1/0", "above_valence_band_eV": null, "below_conduction_band_eV": null}]}, "structure": {"cell": {"a": 6.927, "c": 10.242}, "sites": [["K", "4f", "1/3", "2/3", 0.0547], ["Zr", "2b", 0, 0, 0], ["Si", "6h", 0.3859, 0.1241, 0.25], ["O", "6h", 0.4841, 0.3949, 0.25], ["O", "12i", 0.0161, 0.7611, 0.6167]], "relaxed_in": "r²SCAN", "starting_structure": "a measured one from the Crystallography Open Database"}, "ground_state": {"method": "r²SCAN", "program": "our DFT code", "energy_above_hull_meV_per_atom": 0, "magnetic_order": "none"}, "notes_on_the_results": {"notes": ["VASP then ran HSE06 on two of the defect's structures and on the perfect cell, with the atoms held. Those are the states that were stable in r²SCAN or might become so, and the hybrid hasn't tested any other charge. The valence-band top is the perfect cell's highest level, moved by r²SCAN's step from its k-point to the true top, and the gap of 6.7 eV is HSE06's by our DFT code.", "As the Fermi level rises through the gap, the defect's charge goes from +1 to 0. (+1/0) isn't settled: at a charge of 0, the study in r²SCAN, with self-interaction taken out, traps its electron, and the hybrid binds it less than that study does, and by under 0.6 eV if at all, on a structure from that study. It isn't known whether the defect can turn negative.", "Counting from the valence-band top, the study from r²SCAN's energies, in the same gap, has (+1/0) at 5.36 eV. That study's energy at a charge of 0 isn't plain r²SCAN's, whose self-interaction tends to spread a carrier. The trapped electron's energy is taken from its orbital, as calculated in the same structure without that carrier.", "At a charge of +1, it has 9 O at 2.74 to 3.17 Å, where K had 9 O at 2.81 to 3.26 Å.", "With self-interaction taken out, the study in r²SCAN traps an electron 1.31 eV from the conduction-band bottom, at a charge of 0. Methods can differ by half an eV or more on such a carrier, even on one structure.", "At a charge of −1 the extra electrons spread widely from each of the search's usual starting structures that settled in PBEsol, whose conduction band lies too low. So four distorted starting structures were relaxed again at a k-point where that band lies 0.28 eV higher. The lowest structure that kept those electrons localised was relaxed in r²SCAN at the usual k-point, and kept them there too.", "These further numbers aren't settled. A state at a charge of 0 isn't counted, since a carrier is bound less than in r²SCAN with its self-interaction taken out. If it is counted, then by HSE06's own states, at +1 and 0, (+1/0) lies 0.26 eV below the conduction-band bottom.", "No starting structure put a second electron into the first one's distortion, so a state with two may lie lower than any here, which would deepen its level or add one.", "HSE06 often makes so wide a gap too narrow, by a few tenths of an eV or, in the widest, by over 2 eV, so levels may lie further from one edge or both than is given, and one just inside the true gap may be missed."], "on_the_method": {"known_error": "Twenty donors' levels were 0.13 eV from measured ones on average, but the eight deeper than 0.1 eV were 0.3 off and the worst 1.2."}}, "run_times": {"this_property": ["Our DFT code, r²SCAN single point (30 atoms, 48 k-points): 14 s on 4 vCPUs (Intel Xeon 6975P-C).", "Our DFT code, HSE06 single point with band energies (30 atoms, 18 k-points, bands at 1 k-point): 97 s on 16 vCPUs (Intel Xeon).", "Our DFT code, r²SCAN single point with band energies (30 atoms, 75 k-points, bands at 4 k-points): 9 s on 16 vCPUs (Intel Xeon).", "Our DFT code, r²SCAN DFPT Γ-point phonons, permittivity and Born charges with their ground state (30 atoms, 48 k-points, further k-points of its own for the field's response): 2.6 min on 16 vCPUs (Intel Xeon).", "pydefect, finite-size charge corrections, 20 runs: 2 to 8 s each on 4 vCPUs, summing to 58 s.", "Its runs, timed or not, include those on the perfect crystal, and the semilocal search for the defect's structures."]}}